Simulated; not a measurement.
{"formula": "NbZn2Ga", "space_group": "P4/mmm", "property": "electric field gradients and quadrupole couplings", "method": {"name": "r²SCAN", "program": "dft", "known_error": "In our tests on 74 crystals, 83 quadrupole couplings of various elements lay typically 10% from the measured ones, and within 25% four times in five, though small ones can be far off."}, "notes": ["The gradients are for atoms at rest. Vzz is the tensor's principal value of largest size. A coupling is the size of eQVzz/h, for the isotope's tabulated quadrupole moment Q (Stone, IAEA, INDC(NDS)-0833, 2021)."], "caution": "Some of these results are doubtful; see the notes after them.", "values": {"sites": {"Nb": {"Vzz_1e21_V_per_m2": -1.54, "asymmetry": 0.0, "isotope": "93Nb", "quadrupole_coupling_size_MHz": 11.9, "highest_NQR_line_MHz": 1.98}, "Zn": {"Vzz_1e21_V_per_m2": 6.28, "asymmetry": 0.39, "isotope": "67Zn", "quadrupole_coupling_size_MHz": 18.5, "highest_NQR_line_MHz": 5.41}, "Ga": {"Vzz_1e21_V_per_m2": 9.8, "asymmetry": 0.0, "Vzz_axis": "along c", "isotope": "69Ga", "quadrupole_coupling_size_MHz": 40.5, "highest_NQR_line_MHz": 20.3}}}, "structure": {"cell": {"a": 3.875, "c": 3.988}, "sites": [["Nb", "1a", 0, 0, 0], ["Zn", "2e", 0, 0.5, 0.5], ["Ga", "1c", 0.5, 0.5, 0]], "relaxed_in": "r²SCAN", "starting_structure": "a calculated one from the Open Quantum Materials Database"}, "ground_state": {"method": "r²SCAN", "program": "dft", "energy_above_hull_meV_per_atom": 0, "magnetic_order": "none"}, "notes_on_the_results": {"notes": ["By Löwdin's projections, Ga's p orbital along the axis of Vzz holds 0.90 electrons, and the two across it 0.98 each on average. These counts move charge from anions to cations, so they compare only between sites with like neighbours, and to about 0.03 electron. In our tests an imbalance of under 0.2 electron followed the gradient poorly.", "At Nb and Zn, a coarser mesh of k-points may change the gradient by up to a quarter, or by 0.04 × 10²¹ V/m² where it is small."]}, "run_times": {"this_property": ["r²SCAN single point with electric field gradients (4 atoms, 16,758 k-points): 16 s on 16 vCPUs (AMD EPYC).", "r²SCAN single point with electric field gradients (4 atoms, 6,300 k-points): 14 s on 4 vCPUs (AMD EPYC).", "r²SCAN single point (4 atoms, 3,528 k-points): 21 s on 4 vCPUs (AMD EPYC).", "Together these used 6.6 vCPU-minutes."]}}